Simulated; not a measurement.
{"formula": "Ti5FeIr4", "space_group": "P4/mmm", "property": "electric field gradients and quadrupole couplings", "method": {"name": "r²SCAN", "program": "dft", "known_error": "These runs use the DFT code's usual PAW data, as the ground state did."}, "notes": ["The gradients are for atoms at rest. Vzz is the tensor's principal value of largest size. A coupling is the size of eQVzz/h, for the isotope's tabulated quadrupole moment Q (Stone, IAEA, INDC(NDS)-0833, 2021). A site's number counts its element's sites in the structure's order.", "Spin–orbit coupling is left out, which can move the gradients at and beside Ir. In our tests it moved some heavy elements' by next to nothing, and Bi's in Bi₂Se₃ by over half.", "The gradients are those of the magnetic state, whose order, uneven filling of the orbitals or slight distortion can give a site a gradient or an asymmetry that the structure's symmetry forbids. Where it makes a site's atoms differ, the largest is given. An NQR line leaves out the hyperfine field of that order, which would split it.", "The remaining notes are on the crystal's structure and ground state.", "r²SCAN puts the magnetic metals Cr, Fe and Co too low in energy beside many of their compounds, so one that has been made can seem unstable, most of all where that element is among its competing phases.", "r²SCAN can give a metal moments that are too large, or that the real one lacks, and can choose the wrong order."], "caution": "Some of these results are doubtful; see the notes after them.", "values": {"sites": {"Ti1": {"Vzz_1e21_V_per_m2": -0.63, "asymmetry": 0.0, "isotope": "49Ti", "quadrupole_coupling_size_MHz": 3.78, "highest_NQR_line_MHz": 0.809}, "Ti2": {"Vzz_1e21_V_per_m2": 0.32, "asymmetry": 0.0, "isotope": "49Ti", "quadrupole_coupling_size_MHz": 1.94, "highest_NQR_line_MHz": 0.416}, "Ti3": {"Vzz_1e21_V_per_m2": -0.3, "asymmetry": 0.0, "isotope": "49Ti", "quadrupole_coupling_size_MHz": 1.8, "highest_NQR_line_MHz": 0.386}, "Fe": {"Vzz_1e21_V_per_m2": 3.44, "asymmetry": 0.0}, "Ir1": {"Vzz_1e21_V_per_m2": 4.44, "asymmetry": 0.0, "Vzz_axis": "along c", "isotope": "191Ir", "quadrupole_coupling_size_MHz": 87.7, "highest_NQR_line_MHz": 43.8}, "Ir2": {"Vzz_1e21_V_per_m2": 2.57, "asymmetry": 0.0, "Vzz_axis": "along c", "isotope": "191Ir", "quadrupole_coupling_size_MHz": 50.8, "highest_NQR_line_MHz": 25.4}}}, "structure": {"cell": {"a": 2.961, "c": 16.594}, "sites": [["Ti", "1a", 0, 0, 0], ["Ti", "2g", 0, 0, 0.2072], ["Ti", "2g", 0, 0, 0.4109], ["Fe", "1d", 0.5, 0.5, 0.5], ["Ir", "2h", 0.5, 0.5, 0.1062], ["Ir", "2h", 0.5, 0.5, 0.3094]], "relaxed_in": "r²SCAN", "starting_structure": "a calculated one from the Alexandria database"}, "ground_state": {"method": "r²SCAN", "program": "dft", "energy_above_hull_meV_per_atom": 38, "magnetic_order": "ferromagnetic"}, "notes_on_the_results": {"notes": ["By Löwdin's projections in the DFT code, Ir1's d orbitals hold 8.00 electrons, and dxy + dx²−y² − (dxz + dyz)/2 − dz² is −0.11, with z along the axis of Vzz; Ir2's d orbitals hold 8.00 electrons, and dxy + dx²−y² − (dxz + dyz)/2 − dz² is −0.04, with z along the axis of Vzz. These counts move charge from anions to cations, so they compare only between sites with like neighbours, and to about 0.03 electron. A positive imbalance makes Vzz more positive, but uneven p orbitals, which aren't counted, often outweigh it.", "The gradient at Ir1 and Ir2 is less sure than the known error says.", "At Ti1, Ti2, Ti3 and Fe, a coarser mesh of k-points may change the gradient by up to a quarter, or by 0.04 × 10²¹ V/m² where it is small."]}, "run_times": {"this_property": ["r²SCAN single point with electric field gradients (10 atoms, 2,700 k-points, spin-polarised): 79 s on 16 vCPUs (Intel Xeon).", "r²SCAN single point with electric field gradients on a coarser k-mesh as a check (10 atoms, 1,350 k-points, spin-polarised): 3.4 min on 4 vCPUs (Intel Xeon).", "r²SCAN single point (10 atoms, 1,152 k-points, spin-polarised): 97 s on 16 vCPUs (Intel Xeon).", "Together these used 60 vCPU-minutes."]}}